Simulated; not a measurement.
{"formula": "RbPdF5", "space_group": "Imma", "property": "spin–orbit splittings at the band edges", "method": {"name": "r²SCAN with spin–orbit coupling", "program": "dft", "known_error": "In our tests on 11 semiconductors with no atom heavier than tellurium, r²SCAN's split-off energies were typically 5% under the measured ones (in Carrier and Wei, arXiv:cond-mat/0403409), while its gaps are usually too narrow, and its spin splittings have had only one test against measurement (Sakano et al., arXiv:1205.3005)."}, "notes": ["The bands, and so the gap, were made self-consistent with spin–orbit coupling, with no atom moved.", "The crystal has an inversion, which with time reversal keeps every level twofold, so no band's spins are split."], "caution": "The crystal's structure or ground state is in some doubt; see the notes after the results.", "structure": {"cell": {"a": 7.429, "b": 8.129, "c": 8.008}, "sites": [["Rb", "4e", 0, 0.25, 0.7216], ["Pd", "4c", 0.25, 0.25, 0.25], ["F", "4e", 0, 0.25, 0.3287], ["F", "8g", 0.25, 0.0158, 0.25], ["F", "8i", 0.1979, 0.25, 0.0174]], "relaxed_in": "r²SCAN", "starting_structure": "a calculated one from the Alexandria database"}, "values": {"r²SCAN_gap_without_the_coupling_eV": 0.46, "r²SCAN_gap_with_the_coupling_eV": 0.47, "valence_top_at": "Γ", "conduction_bottom_at": "Γ", "valence_spin_splitting_meV": 0, "valence_spin_splitting_coefficient_α_eV_Å": 0, "conduction_spin_splitting_meV": 0, "conduction_spin_splitting_coefficient_α_eV_Å": 0}, "ground_state": {"method": "r²SCAN", "program": "dft", "energy_above_hull_meV_per_atom": 68, "magnetic_order": "none"}, "notes_on_the_results": {"notes": ["Without the coupling, neither edge is a threefold level that lies clear of the other bands, so no split-off energy is given.", "The remaining notes are on the crystal's structure and ground state.", "The crystal lies 68 meV per atom above another structure of this formula, one built by analogy in space group P2_12_12_1.", "In r²SCAN, a gap as narrow as this crystal's is often half the real one, or less."]}, "run_times": {"this_property": ["r²SCAN+SOC single point with band energies (14 atoms, 4×4×4 k-mesh, with a search for the band edges over many further k-points): 28 s on 16 vCPUs (Intel Xeon)."]}}